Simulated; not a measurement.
{"formula": "AgAsF6", "space_group": "R-3", "property": "electronic permittivity and Born charges", "method": {"name": "HSE06 perturbation theory, with the ions held, on the structure from r²SCAN", "program": "dft", "known_error": "In our tests of HSE06 on 19 crystals without moments, the electronic permittivity was typically 2% from the measured one, and at worst 35% too low."}, "notes": ["The indices and the reflectance, at normal incidence, hold well below the gap and above the vibrations, and the polarisability is by Clausius and Mossotti's relation. A single permittivity is a mean over directions, and the single index and the reflectance follow from the mean electronic permittivity. The principal indices are listed lowest first, and the birefringence is their spread.", "Tensors have x along a and y in the plane of a and b, and a Born tensor is that of the atom at its site's listed position, with a row for each direction of the field.", "The structure's stability wasn't tested in HSE06.", "The remaining notes are on the crystal's structure and ground state.", "r²SCAN puts Cu's and Ag's filled d levels too high, so such a compound's gap is typically 1 to 2 eV too narrow, and can close."], "structure": {"cell": {"a": 5.17, "c": 14.512}, "sites": [["Ag", "3a", 0, 0, 0], ["As", "3b", 0, 0, 0.5], ["F", "18f", 0.0377, 0.292, 0.4306]], "relaxed_in": "r²SCAN", "starting_structure": "a calculated one from the Alexandria database"}, "values": {"electronic_permittivity": 2.13, "refractive_index": 1.46, "principal_refractive_indices": [1.455, 1.455, 1.467], "birefringence": 0.012, "reflectance_below_the_gap": 0.035, "electronic_polarisability_Å3_per_formula_unit": 7.31, "electronic_permittivity_tensor": [[2.12, 0, 0], [0, 2.12, 0], [0, 0, 2.15]], "born_charges_e": [{"site": "Ag", "mean": 1.39, "tensor": [[1.37, 0.08, 0], [-0.08, 1.37, 0], [0, 0, 1.42]]}, {"site": "As", "mean": 4.08, "tensor": [[4.03, -0.3, 0], [0.3, 4.03, 0], [0, 0, 4.17]]}, {"site": "F", "mean": -0.91, "tensor": [[-0.85, 0.24, -0.25], [0.17, -0.95, 0.32], [-0.25, 0.31, -0.93]]}]}, "ground_state": {"method": "r²SCAN", "program": "dft", "energy_above_hull_meV_per_atom": 0, "magnetic_order": "none"}, "run_times": {"this_property": ["HSE06 single point (8 atoms, 50 k-points): 9 s on 16 vCPUs (Intel Xeon).", "HSE06 DFPT permittivity and Born charges with their ground state (8 atoms, 50 k-points, further k-points of its own for the field's response): 35 s on 16 vCPUs (AMD EPYC).", "Together these used 12 vCPU-minutes."]}}